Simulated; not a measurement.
{"formula": "MoB2", "space_group": "R-3m", "property": "Bader charges", "method": {"name": "r²SCAN, with Bader's analysis of the density", "program": "our DFT code", "known_error": "In our tests on over 100 crystals, our DFT code's and VASP's mean charges of an element differed by 0.01 e in the median, and by about 0.3 e at most, in perchlorates, where our DFT code's match a calculation with all the electrons."}, "notes": ["Sites are numbered by element in the order of the structure's list, and are given only where an element's atoms differ by 0.05 e or more.", "A Bader charge is not an oxidation state: in a salt it's usually smaller, and in an alloy it also counts how the atoms share the space.", "Our own script averages the atoms' charges, and gives any maximum of the density on a bond between two like atoms of a non-metal or metalloid to those atoms.", "Electrons between the atoms, as in an electride, count as an atom's unless the density has a maximum there."], "structure": {"cell": {"a": 3.014, "c": 20.861}, "sites": [["Mo", "6c", 0, 0, 0.0755], ["B", "6c", 0, 0, 0.1816], ["B", "6c", 0, 0, 0.3322]], "relaxed_in": "r²SCAN", "starting_structure": "a calculated one from the Materials Project"}, "values": {"mean_charges_e": {"Mo": 0.97, "B": -0.48}, "charges_of_unlike_sites_e": {"B1": -0.42, "B2": -0.54}, "mean_basin_volumes_Å3": {"Mo": 12.1, "B": 7.6}}, "ground_state": {"method": "r²SCAN", "program": "our DFT code", "energy_above_hull_meV_per_atom": 0, "magnetic_order": "none"}, "run_times": {"this_property": ["Our DFT code, r²SCAN single point with Bader charges (6 atoms, 2,000 k-points): 21 s on 4 vCPUs (AMD EPYC)."]}}